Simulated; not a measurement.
{"formula": "Mg15Ag", "space_group": "P-6m2", "property": "electric field gradients and quadrupole couplings", "method": {"name": "r²SCAN", "program": "dft", "known_error": "In our tests on 74 crystals, 83 quadrupole couplings of various elements lay typically 10% from the measured ones, and within 25% four times in five, though small ones can be far off."}, "caution": "Some of these results are doubtful; see the notes after them.", "values": {"sites": null}, "structure": {"cell": {"a": 6.301, "c": 10.164}, "sites": [["Mg", "1a", 0, 0, 0], ["Mg", "2h", "1/3", "2/3", 0.2465], ["Mg", "3j", 0.5013, 0.4987, 0], ["Mg", "3k", 0.498, 0.502, 0.5], ["Mg", "6n", 0.8355, 0.1645, 0.2564], ["Ag", "1b", 0, 0, 0.5]], "relaxed_in": "r²SCAN", "starting_structure": "a calculated one, made by putting other elements into a structure from the Materials Project or the Crystallography Open Database and relaxing it with the learned potential PET-OMat"}, "ground_state": {"method": "r²SCAN", "program": "dft", "energy_above_hull_meV_per_atom": 17, "magnetic_order": "none"}, "notes_on_the_results": {"notes": ["The gradients are for atoms at rest. Vzz is the tensor's principal value of largest size, in 10²¹ V/m², and η its asymmetry. C_Q is the size of eQVzz/h, for ²⁵Mg, which has spin 5/2 and Q = +199 mb (Stone, IAEA, INDC(NDS)-0833, 2021). A site's number counts its element's sites in the structure's order. None is given as a value, since a gradient at Mg didn't settle.", "The gradient at Mg1 didn't settle, since its Vzz of about −0.13 changes by 0.08 on a coarser mesh of k-points.", "At Mg2, Vzz = +0.022 along c and η = 0, so ²⁵Mg has C_Q = 0.108 MHz and its highest NQR line at 0.032 MHz.", "The gradient at Mg3 didn't settle, since its Vzz of about −0.10 changes by 0.06 on a coarser mesh of k-points.", "The gradient at Mg4 didn't settle, since its Vzz of about −0.08 changes by 0.05 on a coarser mesh of k-points.", "At Mg5, Vzz = −0.042 at 48° to its shortest bond (to Ag) and η = 0.57, so ²⁵Mg has C_Q = 0.204 MHz and its highest NQR line at 0.058 MHz. A coarser mesh of k-points changes it by 35%.", "Vzz at other sites: Ag −0.26. Vzz at Ag is unsure, since it changes much with the k-points.", "At another element's site that isn't called unsure, a coarser mesh of k-points may change the gradient by up to a quarter, or by 0.04 × 10²¹ V/m² where it is small."]}, "run_times": {"this_property": ["r²SCAN single point with electric field gradients (16 atoms, 700 k-points): 18 s on 16 vCPUs (AMD EPYC).", "r²SCAN single point with electric field gradients (16 atoms, 320 k-points): 24 s on 4 vCPUs (AMD EPYC).", "Together these used 6.4 vCPU-minutes."]}}